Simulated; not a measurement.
{"material": "amorphous Ti₅₈Zr₂₆Ta₁₆ oxide", "family": "amorphous high-κ oxides", "design": {"base": "Ti", "second": "Ta", "second_percent": 16, "third": "Zr", "third_percent": 26, "fourth": null, "fourth_percent": 0, "nitrogen": 0}, "nominal_atomic_percent": {"O": 67.53, "Ta": 5.19, "Ti": 18.83, "Zr": 8.44}, "method": "One cell of this glass, which learned potentials quenched from the melt and DFT then relaxed. One cell's values scatter about the glass's. Springs kept the hot anions from pairing. So fast a quench leaves more disorder than a real glass has, and the composition may really crystallise or unmix. VASP then calculated the cells in r²SCAN+rVV10 at one k-point, without spin. A cell counts as relaxed if no force is over 0.15 eV/Å. A learned potential proposes how the ions follow a strain or a field, and directions in which it slides are pinned. That can leave one cell's modulus a fifth too high. The moduli are Voigt's averages, an upper bound. Neighbours are counted within 1.32 times the cation's usual distance to its three nearest anions, and their means are over the cations. The mean bond length averages each kind of bond's median. The formation energy is from the elements' crystals and molecules, whose runs had their own cutoff and k-meshes, with no correction. The electrons' responses are plain r²SCAN's. The spectrum is of independent electrons on a finer mesh, with the empty bands raised by HSE06's shift. Tauc's line is fitted where α is 30,000 to 200,000 per cm, and no gap is given where it ends well below the cells' lowest transitions. The index is at 633 nm, from ε∞ in a finite field, with that spectrum's dispersion.", "check_against_measurements": {"summary": "Against measurements on dense films and bulk glasses of oxides and oxynitrides, this method's mean error, and its root-mean-square error in a change, were: density 1% low and 5% (45 cases); Young's modulus 18% low and 21% (29 cases); index 1% high and 3% (34 cases); dielectric constant κ 3% low and 37% (76 cases); Tauc gap 13% low and 23% (31 cases, and 1 with no value). Over amorphous materials of all sorts, they were 1% high and 2% for 50 bond lengths, and 1% high and 13% for 53 coordination numbers. No formation energy or thermal conductivity was compared.", "properties": {"density": {"bar": "met", "least_change_taken_as_resolved": "12%"}, "Young's modulus": {"bar": "missed, with an error in a change of 21% (23% among films), against a bar of 11% and 64% for predicting no change", "least_change_taken_as_resolved": "26%"}, "refractive index": {"bar": "missed, with an error in a change of 4.1% among films, against a bar of 3.5% and 19% for predicting no change", "least_change_taken_as_resolved": "7%"}, "dielectric constant κ": {"bar": "missed, with an error in a change of 37% (45% among films), against a bar of 15% and 90% for predicting no change", "least_change_taken_as_resolved": "57%"}, "Tauc gap": {"bar": "missed, with an error in a change of 23%, against a bar of 9% and 39% for predicting no change", "least_change_taken_as_resolved": "26%"}, "mean bond length": {"bar": "missed, with an error in a change of 2.7% among films, against a bar of 2% and 22% for predicting no change", "least_change_taken_as_resolved": "4%"}, "mean coordination number": {"bar": "missed, with an error in a change of 13% (15% among films), against a bar of 10% and 69% for predicting no change", "least_change_taken_as_resolved": "17%"}}}, "atoms_in_the_cell": {"O": 69, "Ta": 6, "Ti": 19, "Zr": 8}, "density_g_per_cm3": 5.127, "youngs_modulus_gpa": 130.158, "mean_coordination": 5.97, "mean_bond_length_angstrom": 2.007, "formation_energy_ev_per_atom": -3.316, "static_dielectric_constant": 26.494, "refractive_index": 2.296, "tauc_gap_ev": 4.065, "bulk_modulus_gpa": 107.602, "shear_modulus_gpa": 50.123, "electronic_dielectric_constant": 5.005, "hse06_gap_between_levels_at_gamma_ev": 4.093, "failures": [], "structure_from_the_learned_potential": {"cubic_cell_side_angstrom": 10.737, "positions_angstrom": {"O": [[0.159, 1.492, 0.724], [1.704, 8.413, 1.434], [8.97, 4.069, 7.074], [5.702, 6.933, 8.198], [7.055, 9.248, 9.519], [5.869, 3.243, 4.766], [8.503, 3.562, 0.243], [2.744, 3.451, 4.63], [0.664, 6.214, 3.144], [7.573, 4.916, 9.13], [10.005, 9.09, 1.301], [9.608, 6.529, 4.911], [3.027, 7.008, 6.487], [7.697, 0.636, 10.625], [0.346, 0.089, 7.421], [1.348, 9.912, 3.928], [10.404, 1.534, 5.11], [6.85, 9.874, 1.876], [4.534, 9.745, 3.262], [7.417, 1.769, 2.715], [6.845, 5.767, 5.718], [3.943, 1.897, 7.248], [10.239, 3.49, 2.422], [0.555, 6.48, 0.326], [1.511, 1.695, 3.132], [4.499, 1.731, 3.345], [7.987, 2.016, 5.709], [5.349, 4.815, 10.442], [0.363, 8.561, 6.15], [5.959, 4.112, 7.212], [1.27, 10.129, 10.37], [3.55, 7.148, 2.593], [2.035, 4.254, 9.669], [9.336, 7.212, 9.847], [4.828, 8.553, 0.647], [1.245, 3.1, 7.093], [6.214, 0.028, 7.36], [8.955, 5.804, 1.819], [2.817, 9.595, 7.542], [9.366, 10.069, 5.147], [10.112, 4.711, 9.513], [7.184, 2.358, 8.741], [1.392, 7.66, 9.115], [7.115, 6.741, 0.004], [4.489, 10.425, 5.665], [5.351, 7.967, 5.594], [0.095, 4.327, 5.015], [4.589, 5.55, 4.606], [3.565, 4.667, 7.649], [8.992, 6.882, 7.222], [2.732, 10.636, 1.755], [1.952, 4.488, 1.657], [2.843, 2.416, 0.915], [5.151, 0.726, 0.988], [9.624, 0.627, 2.752], [9.744, 9.768, 9.318], [4.57, 10.624, 9.382], [3.305, 6.093, 0.298], [0.746, 5.941, 7.46], [1.998, 1.521, 9.153], [2.027, 0.974, 5.627], [4.276, 2.827, 9.626], [6.328, 6.499, 2.663], [7.855, 9.051, 7.08], [9.566, 1.677, 8.969], [8.266, 4.306, 4.211], [7.621, 8.263, 4.651], [4.562, 4.366, 2.01], [6.862, 0.001, 4.442]], "Ta": [[10.728, 8.487, 10.452], [1.885, 6.466, 1.797], [1.821, 8.077, 7.282], [4.381, 3.839, 3.85], [3.569, 4.12, 0.266], [9.761, 5.087, 3.401]], "Ti": [[8.82, 3.439, 8.861], [1.116, 2.751, 1.787], [5.98, 3.731, 8.938], [1.125, 2.759, 5.358], [3.602, 8.888, 1.966], [0.387, 0.593, 9.101], [8.616, 0.912, 4.381], [4.286, 0.171, 7.477], [0.906, 5.657, 9.341], [5.99, 0.574, 2.778], [7.325, 3.722, 5.719], [6.285, 9.583, 5.782], [2.834, 3.104, 8.074], [6.166, 10.069, 0.274], [9.083, 8.202, 5.783], [8.623, 5.6, 0.058], [0.458, 10.607, 5.592], [10.047, 5.459, 6.441], [6.347, 6.89, 4.423]], "Zr": [[3.235, 0.716, 10.594], [4.809, 5.968, 6.714], [8.789, 1.81, 1.176], [0.613, 10.411, 2.074], [3.162, 0.412, 4.049], [7.935, 0.147, 8.628], [7.525, 7.449, 8.632], [5.357, 6.486, 0.986]]}}, "structure_relaxed_by_dft": {"cubic_cell_side_angstrom": 10.743, "positions_angstrom": {"O": [[0.146, 1.493, 0.719], [1.745, 8.439, 1.519], [8.97, 4.084, 7.075], [5.744, 6.938, 8.172], [7.037, 9.284, 9.515], [5.959, 3.26, 4.635], [8.439, 3.583, 0.236], [2.792, 3.418, 4.641], [0.719, 6.194, 3.163], [7.498, 4.919, 9.096], [10.029, 9.068, 1.303], [9.621, 6.562, 4.877], [3.029, 6.81, 6.616], [7.705, 0.647, 10.652], [0.366, 0.108, 7.461], [1.358, 9.949, 3.947], [10.443, 1.532, 5.133], [6.916, 9.865, 1.937], [4.558, 9.761, 3.269], [7.413, 1.795, 2.692], [6.886, 5.802, 5.662], [3.959, 1.913, 7.279], [10.217, 3.495, 2.39], [0.583, 6.53, 0.328], [1.491, 1.725, 3.161], [4.515, 1.738, 3.307], [8.01, 1.985, 5.743], [5.333, 4.771, 10.45], [0.369, 8.551, 6.145], [6.077, 4.094, 7.085], [1.241, 10.144, 10.397], [3.624, 7.131, 2.573], [1.999, 4.276, 9.662], [9.335, 7.193, 9.827], [4.876, 8.547, 0.675], [1.372, 3.196, 7.07], [6.166, 0.011, 7.354], [8.977, 5.821, 1.795], [2.809, 9.529, 7.415], [9.401, 10.072, 5.151], [10.049, 4.699, 9.544], [7.076, 2.371, 8.745], [1.342, 7.7, 9.101], [7.093, 6.756, 10.736], [4.491, 10.493, 5.62], [5.313, 7.984, 5.596], [0.117, 4.335, 5.02], [4.59, 5.532, 4.622], [3.963, 4.541, 8.022], [8.963, 6.898, 7.183], [2.747, 10.664, 1.771], [1.929, 4.505, 1.624], [2.82, 2.421, 0.967], [5.176, 0.661, 0.984], [9.624, 0.626, 2.756], [9.702, 9.802, 9.323], [4.458, 10.592, 9.32], [3.305, 6.109, 0.289], [0.69, 5.939, 7.485], [1.968, 1.551, 9.181], [2.046, 0.984, 5.655], [4.243, 2.71, 9.742], [6.36, 6.461, 2.656], [7.864, 9.097, 7.072], [9.52, 1.704, 8.954], [8.344, 4.308, 4.215], [7.588, 8.296, 4.658], [4.545, 4.404, 1.994], [6.885, 0.029, 4.452]], "Ta": [[10.693, 8.523, 10.41], [1.915, 6.504, 1.794], [1.814, 7.996, 7.266], [4.414, 3.833, 3.818], [3.527, 4.116, 0.263], [9.791, 5.127, 3.373]], "Ti": [[8.683, 3.455, 8.858], [1.098, 2.761, 1.796], [5.796, 3.775, 8.856], [1.153, 2.778, 5.336], [3.643, 8.901, 1.986], [0.333, 0.621, 9.14], [8.678, 0.898, 4.405], [4.25, 0.154, 7.459], [0.815, 5.656, 9.376], [6.027, 0.596, 2.805], [7.37, 3.698, 5.689], [6.265, 9.593, 5.769], [2.837, 3.048, 8.148], [6.238, 10.034, 0.344], [9.072, 8.219, 5.756], [8.555, 5.588, 0.046], [0.498, 10.603, 5.633], [10.024, 5.463, 6.425], [6.323, 6.908, 4.404]], "Zr": [[3.264, 0.736, 10.621], [4.876, 5.92, 6.731], [8.794, 1.85, 1.179], [0.624, 10.405, 2.069], [3.166, 0.436, 4.05], [7.87, 0.209, 8.628], [7.548, 7.504, 8.622], [5.34, 6.462, 0.995]]}}, "run_times": ["melt and quench on the learned potential PET-MAD-S 1.6 (with VASP's single points, to correct its pressure), 6 runs (98 to 102 atoms): 7,179 to 8,270 s each on 4 vCPUs (AMD EPYC).", "r²SCAN+rVV10 relaxation in VASP, 6 runs (98 to 102 atoms): 443 to 8,703 s each on 16 vCPUs (AMD EPYC, Intel Xeon).", "r²SCAN response to a field in VASP, 4 runs (98 to 102 atoms): 1,104 to 3,494 s each on 16 vCPUs (AMD EPYC, Intel Xeon).", "r²SCAN+rVV10 force constants in VASP, 4 runs (98 to 102 atoms): 760 to 1,284 s each on 16 vCPUs (AMD EPYC).", "r²SCAN+rVV10 elastic constants in VASP, 6 runs (98 to 102 atoms): 1,476 to 3,054 s each on 16 vCPUs (AMD EPYC).", "HSE06 levels in VASP, 4 runs (98 to 102 atoms): 233 to 340 s each on 16 vCPUs (AMD EPYC, Intel Xeon).", "r²SCAN optical spectrum in VASP, 4 runs (98 to 102 atoms): 502 to 968 s each on 16 vCPUs (AMD EPYC, Intel Xeon)."]}